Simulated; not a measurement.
{"title": "On fluorinated β-Ga₂O₃(010), with 11.6 F per nm², one Ga atom takes 1 Cl in exchange for the surface's halide", "sort": "ligand exchange", "process": "A model of a step in thermal atomic layer etching. Materials and reagents are varied systematically, so this pair needn't be a known or workable etch.", "surface": "fluorinated β-Ga₂O₃(010), with 11.6 F per nm². The reacting atom is one of the top Ga atoms, chosen for its bonds to F. It starts with 3 F and 2 O as neighbours, of which no F is terminal.", "notation": "Each energy is that of its equation's right side less the left, so it's negative where energy is released. What isn't in square brackets is a gas.", "series": [{"series": "On fluorides and fluorinated surfaces, a metal atom takes 1 Cl in exchange for the surface's halide", "what_changes": "the surface", "here": "fluorinated β-Ga₂O₃(010), with 11.6 F per nm²"}, {"series": "On fluorinated β-Ga₂O₃(010), with 11.6 F per nm², one Ga atom takes 1 of an anionic ligand in exchange for the surface's halide", "what_changes": "the ligand", "here": "Cl"}, {"series": "On fluorinated β-Ga₂O₃(010), with 11.6 F per nm², one Ga atom takes one Cl after another", "what_changes": "their number", "here": 1}], "method": {"slab": "The slab was cut from the bulk crystal, with 6 planes, of which the lowest 2 are held. Some of the top layer's O were each exchanged for two F, at places that were sought with the learned potential PET-MAD and ranked in r²SCAN+rVV10. Its back has the same ending, which is held too. For this record DFT relaxed all but the 48 held atoms of the slab's 136 (Ga₄₈O₅₆F₃₂), in a periodic cell of 11.59 by 12.21 Å at 104° (1.37 nm²) that is 30 Å high.", "dft": "Plane-wave PAW DFT in our DFT code, with a cutoff of 570 eV (around which the plane waves fade out), the Γ point alone, Gaussian smearing of 0.02 eV and a dipole correction. Each gas is one molecule in a box, at the same cutoff. Structures were converged on r²SCAN+rVV10's own forces, to 0.03 eV/Å unless a doubt says otherwise, by our optimiser, in which a learned potential only chooses the next point. Each energy is then a single point with a search for lower electronic states, magnetic ones included. The values in HSE06-D3(BJ), rev-vdW-DF2, RPBE and ωB97M-V are such single points on r²SCAN+rVV10's structures, and not those methods' own minima or saddles. RPBE has no dispersion term, so can put a state that dispersion binds, as it does a large adsorbed molecule, far too high.", "search": "Each changed surface was searched with the potential PET-MAD-S 1.6, learned from r²SCAN without spin, with D3(BJ) added, in 144 to 624 relaxations from random starts, short hot dynamics, ligands placed anew and hops of anions. Only forms in which every ligand is whole and bonded to the reacting atom, and no other metal atom has moved by over 1.6 Å, were counted. Those counts include a deeper search, from new starts and with more moves of anions, for the surface without its Ga atom and 3 F. The vacancy was also searched without the limit on moves. Molecules' shapes and spins were searched with the learned potential OrbMol-v2. DFT relaxed the lowest one or few of each, and its own lowest is given. A lower form may exist."}, "known_errors": ["This sort missed our check against the temperatures at which chlorosilanes and TiCl₄ begin to etch fluoride powders, which tests only an order. Over 17 cases, the energy of an atom's whole removal from one flat face in r²SCAN+rVV10 put 28 of 38 like pairs (74%) in the measured order, where the mark was 75% and chance gives 50%. Those cases rest on seven slabs, and no other ligand or sort of surface was tested.", "A search with twice the effort and another seed led DFT to a form of one of the changed surfaces over 0.1 eV lower in 11 of 46 repeated cases (by up to 1.33 eV). Those repeats were made without any deeper search. On halides, slabs with 1.5 to 2.1 times the atoms changed 12 cases' energies by 0.076 eV on average (2.1% of their mean size), and by at most 0.22. VASP, on the same structures and where it found the same total moments, changed 26 cases' energies by 0.035 eV on average (1.3% of their mean size), and by at most 0.18. A finer k-mesh changed 24 cases' energies by 0.007 eV on average (0.2% of their mean size), and by at most 0.08.", "With two or more ligands on the atom, one search alone can miss a far lower form. ", "Molecules and crystals passed our check of the changes between like cases, against measured or tabulated enthalpies, which include the vibrations that these energies lack. r²SCAN+rVV10's mean errors, with their shares of the enthalpies' mean size, were 0.17 eV (5%) for 19 sublimations of halides, 0.10 eV (9%) for 13 gaseous dimers and adducts, 0.31 eV (33%) for 9 gas reactions that each exchange two to four F for Cl (half of it from InF₃ alone) and 0.33 eV (35%) for 4 reactions that form gaseous acetylacetonates. In the first two groups its values mostly lie above the enthalpies. On r²SCAN+rVV10's structures the four shares were 4, 8, 50 and 52% in HSE06-D3(BJ); 11, 10, 39 and 46% in rev-vdW-DF2; 43, 42, 41 and 53% in RPBE; 4, 5, 35 and 24% in ωB97M-V.", "Energies are electronic ones, extrapolated to no smearing, with no zero-point, thermal or entropy terms and no spin–orbit coupling. They hold for this slab and coverage, and the slab's size wasn't varied for this case.", "These are differences between minima. No barrier was calculated, nor any decomposition of the ligands, and each gas is the one written molecule, though some would condense or form larger ones."], "values": [{"quantity": "energy to take up the last ligand from its acid", "definition": "[the starting surface] + HCl → [the surface with 1 Cl on its Ga atom and 1 F fewer] + HF", "eV": {"r²SCAN+rVV10": -0.38, "HSE06-D3(BJ)": -0.53, "rev-vdW-DF2": -0.39, "RPBE": -0.22, "ωB97M-V": -0.39}, "agreement": "The 4 methods with dispersion agree on the sign, and span 0.15 eV, or 39% of r²SCAN+rVV10's value. RPBE, without dispersion, has the same sign as r²SCAN+rVV10."}, {"quantity": "energy for the atom to leave with its ligands", "definition": "[the surface with 1 Cl on its Ga atom and 1 F fewer] → [the surface without its Ga atom and 3 F] + GaF₂Cl", "eV": {"r²SCAN+rVV10": 4.94, "HSE06-D3(BJ)": 4.41, "rev-vdW-DF2": 3.97, "RPBE": 2.03, "ωB97M-V": 4.86}, "agreement": "The 4 methods with dispersion agree on the sign, and span 0.97 eV, or 20% of r²SCAN+rVV10's value. RPBE, without dispersion, has the same sign as r²SCAN+rVV10."}, {"quantity": "energy for the atom to leave as its plain halide", "definition": "[the starting surface] → [the surface without its Ga atom and 3 F] + GaF₃", "eV": {"r²SCAN+rVV10": 4.97, "HSE06-D3(BJ)": 4.35, "rev-vdW-DF2": 3.98, "RPBE": 2.21, "ωB97M-V": 4.9}, "agreement": "The 4 methods with dispersion agree on the sign, and span 0.99 eV, or 20% of r²SCAN+rVV10's value. RPBE, without dispersion, has the same sign as r²SCAN+rVV10."}, {"quantity": "energy of the whole removal from this site", "definition": "[the starting surface] + HCl → [the surface without its Ga atom and 3 F] + GaF₂Cl + HF", "eV": {"r²SCAN+rVV10": 4.55, "HSE06-D3(BJ)": 3.88, "rev-vdW-DF2": 3.58, "RPBE": 1.81, "ωB97M-V": 4.48}, "agreement": "The 4 methods with dispersion agree on the sign, and span 0.97 eV, or 21% of r²SCAN+rVV10's value. RPBE, without dispersion, has the same sign as r²SCAN+rVV10."}, {"quantity": "energy of the vacancy's healing", "definition": "[the surface without its Ga atom and 3 F] → [the surface without its Ga atom and 3 F, with its other metal atoms free to change sites]", "eV": {"r²SCAN+rVV10": -1.22, "HSE06-D3(BJ)": -1.05, "rev-vdW-DF2": -0.94, "RPBE": -0.64, "ωB97M-V": -1.12}, "agreement": "The 4 methods with dispersion agree on the sign, and span 0.28 eV, or 23% of r²SCAN+rVV10's value. RPBE, without dispersion, has the same sign as r²SCAN+rVV10."}, {"quantity": "dimerisation energy of the product", "definition": "2 GaF₂Cl → (GaF₂Cl)₂", "eV": {"r²SCAN+rVV10": -1.84, "HSE06-D3(BJ)": -1.64, "rev-vdW-DF2": -1.48, "RPBE": -1.11, "ωB97M-V": -1.74}, "agreement": "The 4 methods with dispersion agree on the sign, and span 0.36 eV, or 20% of r²SCAN+rVV10's value. RPBE, without dispersion, has the same sign as r²SCAN+rVV10."}, {"quantity": "energy to take up the last ligand from another reagent", "definition": "[the starting surface] + SiCl₄ → [the surface with 1 Cl on its Ga atom and 1 F fewer] + SiFCl₃", "eV": {"r²SCAN+rVV10": -0.93, "HSE06-D3(BJ)": -0.97, "rev-vdW-DF2": -0.86, "RPBE": -0.68, "ωB97M-V": -0.91}, "agreement": "The 4 methods with dispersion agree on the sign, and span 0.11 eV, or 12% of r²SCAN+rVV10's value. RPBE, without dispersion, has the same sign as r²SCAN+rVV10."}, {"quantity": "energy of the whole removal from this site by that reagent", "definition": "[the starting surface] + SiCl₄ → [the surface without its Ga atom and 3 F] + GaF₂Cl + SiFCl₃", "eV": {"r²SCAN+rVV10": 4.01, "HSE06-D3(BJ)": 3.44, "rev-vdW-DF2": 3.1, "RPBE": 1.35, "ωB97M-V": 3.95}, "agreement": "The 4 methods with dispersion agree on the sign, and span 0.91 eV, or 23% of r²SCAN+rVV10's value. RPBE, without dispersion, has the same sign as r²SCAN+rVV10."}], "notes": ["The energies of leaving and removal are to the vacancy at the atom's own site. Adding the energy of healing gives them once its neighbours have moved."], "states": {"about": "All of these are r²SCAN+rVV10's, unless a key names another method. An atom's number is its place in the cell, and a bonded neighbour is any atom within about 1.3 times the sum of the covalent radii. A slab's gap and edges are those of the whole thin slab at its k-points, surface states and underside included, so they aren't the material's own. Where a molecule has no bound empty level, its LUMO is a state of its box. The dipole is the whole cell's, and is positive where its positive end is on top. Numbers differ from state to state. Positions are those of the reacting atom, its ligands and their bonded neighbours, or of the atoms around a vacancy, with the vacuum along +z.", "each": [{"state": "the starting surface", "formula": "Ga₄₈O₅₆F₃₂", "bonded_neighbours_Å": {"Ga125": "O102 1.85, O116 1.87, F109 1.93, F131 1.94, F129 1.98"}, "bonds_that_tie_it_to_the_surface_Å": {"Ga125": [1.85, 1.87, 1.93, 1.94, 1.98]}, "bader_charges_e": {"Ga125": 2.11}, "gap_eV": {"r²SCAN+rVV10": 3.34, "HSE06-D3(BJ)": 4.58}, "band_edges_from_the_vacuum_eV": {"r²SCAN+rVV10": {"highest_filled": -8.92, "lowest_empty": -5.59}, "HSE06-D3(BJ)": {"highest_filled": -9.83, "lowest_empty": -5.24}}, "dipole_e_Å": 0.0, "positions_Å": "O102 4.33 -0.01 13.62; F109 5.69 2.14 14.81; O116 2.88 2.11 14.84; Ga125 4.26 0.91 15.23; F129 5.79 0.00 16.08; F131 2.89 0.00 16.27"}, {"state": "the surface with 1 Cl on its Ga atom and 1 F fewer", "formula": "Ga₄₈O₅₆ClF₃₁", "other_starts_relaxed_by_dft_lie_higher_by_eV": [0.15, 0.5], "bonded_neighbours_Å": {"Ga125": "O116 1.85, O102 1.86, F109 1.96, F130 1.97, Cl136 2.35"}, "bonds_that_tie_it_to_the_surface_Å": {"Ga125": [1.85, 1.86, 1.96, 1.97]}, "ligands'_bonds_to_metal_atoms_Å": ["Cl: Cl136–Ga125 2.35, Cl136–Ga126 2.35"], "rise_from_its_starting_place_Å": 0.03, "bader_charges_e": {"Ga125": 2.01, "Cl136": -0.52}, "gap_eV": {"r²SCAN+rVV10": 3.37, "HSE06-D3(BJ)": 4.62}, "band_edges_from_the_vacuum_eV": {"r²SCAN+rVV10": {"highest_filled": -8.89, "lowest_empty": -5.52}, "HSE06-D3(BJ)": {"highest_filled": -9.79, "lowest_empty": -5.18}}, "dipole_e_Å": 0.02, "positions_Å": "O102 4.32 0.01 13.66; F109 5.67 2.12 14.78; O116 2.83 2.14 14.86; Ga125 4.18 0.94 15.26; Ga126 7.41 -0.93 15.26; F130 2.76 0.03 16.28; Cl136 5.79 0.00 16.69"}, {"state": "HCl", "formula": "HCl", "bonded_neighbours_Å": {"H1": "Cl2 1.28"}, "bader_charges_e": {"H1": 0.29, "Cl2": -0.29}}, {"state": "HF", "formula": "HF", "bonded_neighbours_Å": {"H1": "F2 0.92"}, "bader_charges_e": {"H1": 0.72, "F2": -0.72}}, {"state": "the surface without its Ga atom and 3 F", "formula": "Ga₄₇O₅₆F₂₉", "other_starts_relaxed_by_dft_lie_higher_by_eV": [0.31], "bonded_neighbours_Å": {"Ga125": "F129 1.74, O103 1.90, O102 1.94, O115 1.96, O113 2.07", "O115": "Ga117 1.78, Ga99 1.89, Ga125 1.96", "O102": "Ga81 1.84, Ga98 1.87, Ga125 1.94", "Ga117": "F131 1.72, F110 1.94, O115 1.78, O90 1.88", "F129": "Ga125 1.74", "F127": "Ga124 1.72", "Ga97": "O112 1.91, O101 1.92, O85 1.93, O105 2.07, O73 2.13, F110 1.94", "Ga124": "F127 1.72, F109 1.87, O114 1.83, O101 1.87"}, "gap_eV": {"r²SCAN+rVV10": 3.19, "HSE06-D3(BJ)": 4.46}, "dipole_e_Å": -0.48, "positions_Å": "Ga97 4.27 13.74 13.60; O102 1.35 11.76 13.66; O115 -0.17 13.72 14.86; Ga117 1.11 14.94 15.05; Ga124 4.48 10.82 15.21; Ga125 -0.06 11.77 14.98; F127 4.19 11.77 16.62; F129 -0.16 11.69 16.72"}, {"state": "GaF₂Cl", "formula": "GaClF₂", "bonded_neighbours_Å": {"Ga1": "F2 1.72, F3 1.72, Cl4 2.08"}, "bader_charges_e": {"Ga1": 1.91, "F2": -0.7, "F3": -0.7, "Cl4": -0.52}, "homo_lumo_gap_eV": {"r²SCAN+rVV10": 6.06, "HSE06-D3(BJ)": 7.05}, "positions_Å": "Ga1 8.14 8.09 7.97; F2 8.77 8.44 6.41; F3 7.24 6.64 8.12; Cl4 8.46 9.36 9.60"}, {"state": "GaF₃", "formula": "GaF₃", "bonded_neighbours_Å": {"Ga1": "F4 1.72, F2 1.72, F3 1.72"}, "bader_charges_e": {"Ga1": 2.07, "F4": -0.69}}, {"state": "the surface without its Ga atom and 3 F, with its other metal atoms free to change sites", "formula": "Ga₄₇O₅₆F₂₉", "other_starts_relaxed_by_dft_lie_higher_by_eV": [0.27, 0.5], "bonded_neighbours_Å": {"Ga124": "O112 1.88, O114 1.89, O102 1.91, O103 1.95, F127 1.94", "O114": "Ga116 1.81, Ga124 1.89, Ga99 1.94", "O102": "Ga81 1.82, Ga98 1.89, Ga124 1.91", "Ga116": "F130 1.72, F126 1.92, O114 1.81, O90 1.85", "F127": "Ga125 1.87, Ga124 1.94", "Ga97": "O85 1.89, O111 1.89, O101 1.93, O105 2.02, O73 2.20, F126 1.94", "Ga98": "O86 1.87, O112 1.88, O102 1.89, O107 1.96, O74 1.98", "Ga125": "F128 1.86, F127 1.87, F110 1.90, F109 1.90, O103 2.02, O104 2.03"}, "gap_eV": {"r²SCAN+rVV10": 3.37, "HSE06-D3(BJ)": 4.61}, "dipole_e_Å": -0.31}, {"state": "(GaF₂Cl)₂", "formula": "Ga₂Cl₂F₄", "bonded_neighbours_Å": {"Ga1": "F2 1.72, F3 1.90, F7 1.90, Cl4 2.08", "Ga5": "F6 1.72, F7 1.90, F3 1.90, Cl8 2.08"}, "bader_charges_e": {"Ga1": 1.96, "Ga5": 1.96, "F7": -0.74, "Cl8": -0.53}}, {"state": "SiCl₄", "formula": "SiCl₄", "bonded_neighbours_Å": {"Si1": "Cl3 2.02, Cl2 2.02, Cl5 2.02, Cl4 2.02"}, "bader_charges_e": {"Si1": 3.03, "Cl5": -0.76}}, {"state": "SiFCl₃", "formula": "SiCl₃F", "bonded_neighbours_Å": {"Si1": "F2 1.57, Cl3 2.01, Cl4 2.01, Cl5 2.01"}, "bader_charges_e": {"Si1": 3.14, "F2": -0.86, "Cl5": -0.76}}]}, "run_times": ["r²SCAN+rVV10 relaxation in our DFT code, with the learned potential PET-MAD choosing the steps, 10 runs (132 to 136 atoms): 33 to 250 s each on 16 vCPUs (AMD EPYC).", "r²SCAN+rVV10 single point in our DFT code, with a search for lower electronic states, 10 runs (132 to 136 atoms): 56 to 96 s each on 16 vCPUs (AMD EPYC).", "search for low forms with the learned potential PET-MAD and D3(BJ), 3 runs (132 to 136 atoms): 863 to 3,575 s each on 16 vCPUs (AMD EPYC, Intel Xeon).", "search for low forms with the learned potential PET-MAD and D3(BJ), 3 runs (132 to 136 atoms): 1,759 to 1,982 s each on 32 vCPUs (AMD EPYC, Intel Xeon).", "rev-vdW-DF2 single point in our DFT code, with a search for lower electronic states, 4 runs (132 to 136 atoms): 44 to 55 s each on 16 vCPUs (AMD EPYC).", "RPBE single point in our DFT code, with a search for lower electronic states, 4 runs (132 to 136 atoms): 32 to 42 s each on 16 vCPUs (AMD EPYC).", "HSE06-D3(BJ) single point in our DFT code, with a search for lower electronic states, 3 runs (132 to 136 atoms): 14 to 20 s each on one H200.", "ωB97M-V single point in our DFT code, with a search for lower electronic states, 3 runs (132 to 136 atoms): 28 to 46 s each on one H200.", "HSE06-D3(BJ) single point in our DFT code, with a search for lower electronic states (136 atoms): 16 s on one H100.", "ωB97M-V single point in our DFT code, with a search for lower electronic states (136 atoms): 41 s on one H100.", "search for a molecule's low forms with the learned potential OrbMol-v2, 7 runs (2 to 7 atoms): 9 to 18 s each on 8 vCPUs (AMD EPYC, Intel Xeon).", "r²SCAN+rVV10 relaxation of a molecule in our DFT code, with the learned potential OrbMol-v2 choosing the steps, 7 runs (2 to 8 atoms): 12 to 21 s each on 16 vCPUs (AMD EPYC).", "r²SCAN+rVV10 single point of a molecule in our DFT code, with a search for lower electronic states, 6 runs (2 to 5 atoms): 27 to 37 s each on 8 vCPUs (AMD EPYC).", "rev-vdW-DF2 single point of a molecule in our DFT code, with a search for lower electronic states, 6 runs (2 to 5 atoms): 18 to 26 s each on 8 vCPUs (AMD EPYC).", "RPBE single point of a molecule in our DFT code, with a search for lower electronic states, 6 runs (2 to 5 atoms): 9 to 12 s each on 8 vCPUs (AMD EPYC).", "HSE06-D3(BJ) single point of a molecule in our DFT code, with a search for lower electronic states, 6 runs (2 to 5 atoms): 17 to 28 s each on 8 vCPUs (AMD EPYC).", "ωB97M-V single point of a molecule in our DFT code, with a search for lower electronic states, 6 runs (2 to 5 atoms): 60 to 99 s each on 8 vCPUs (AMD EPYC).", "r²SCAN+rVV10 single point of a molecule in our DFT code, with a search for lower electronic states (8 atoms): 23 s on 16 vCPUs (AMD EPYC).", "rev-vdW-DF2 single point of a molecule in our DFT code, with a search for lower electronic states (8 atoms): 20 s on 16 vCPUs (AMD EPYC).", "RPBE single point of a molecule in our DFT code, with a search for lower electronic states (8 atoms): 10 s on 16 vCPUs (AMD EPYC).", "HSE06-D3(BJ) single point of a molecule in our DFT code, with a search for lower electronic states (8 atoms): 11 s on one H100.", "ωB97M-V single point of a molecule in our DFT code, with a search for lower electronic states (8 atoms): 19 s on one H200."]}